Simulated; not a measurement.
{"formula": "Ca4MgF10", "space_group": "I4/m", "property": "band gap under pressure", "method": {"name": "r²SCAN, from cells of slightly less and more volume with the shape and atoms relaxed, at 0 K", "program": "dft", "known_error": "In our tests of r²SCAN on nine mostly stiff crystals without moments, the gap's dE/d ln V was on average 1.0 eV from the measured one and its dE/dP 7 meV per GPa, though a soft crystal's error per GPa can be many times that."}, "notes": ["The remaining notes are on the crystal's structure and ground state.", "The gap of a halide in r²SCAN is typically 25 to 35% too narrow, by our tests."], "structure": {"cell": {"a": 8.444, "c": 5.347}, "sites": [["Ca", "8h", 0.2028, 0.3992, 0], ["Mg", "2a", 0, 0, 0], ["F", "4d", 0, 0.5, 0.25], ["F", "16i", 0.0969, 0.1913, 0.2391]], "relaxed_in": "r²SCAN", "starting_structure": "a calculated one from the Alexandria database"}, "values": {"gap_slope_with_pressure_meV_per_GPa": 64.7, "gap_slope_with_log_volume_eV": -6.1, "least_direct_gap_slope_with_log_volume_eV": -6.36, "hydrostatic_bulk_modulus_GPa": 94.2}, "ground_state": {"method": "r²SCAN", "program": "dft", "energy_above_hull_meV_per_atom": 55, "band_gap_eV": 7.74, "magnetic_order": "none"}, "notes_on_the_results": {"notes": ["With 2% less and more volume (steps of 0.02 in ln V), and the shape and atoms relaxed, the pressure changes by +1.97 and −1.80 GPa, which is a bulk modulus of 94.2 GPa. Each 1% of volume changes a by 0.34% and c by 0.33%.", "The r²SCAN gap changes by +123 meV when squeezed and by −121 meV when stretched, so dE/d ln V is −6.10 eV and dE/dP is 64.7 meV per GPa.", "The least direct gap changes by +128 meV when squeezed and by −126 meV when stretched, so its dE/d ln V is −6.36 eV and its dE/dP is 67.5 meV per GPa."]}, "run_times": {"this_property": ["r²SCAN relaxation in a fixed cell, 5 runs (15 atoms, 256 k-points): from 5 s (1 step) to 11 s (2 steps) on 16 vCPUs, summing to 38 s.", "r²SCAN single point with band energies, 3 runs (15 atoms, 45 k-points, bands at 26 k-points): 7 to 18 s each on 4 vCPUs (AMD EPYC), summing to 32 s.", "Together these used 12 vCPU-minutes."]}}